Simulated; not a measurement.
{"formula": "Sc4NiPt3", "space_group": "Pmmm", "property": "plasma frequency and Fermi velocity", "method": {"name": "r²SCAN", "program": "The DFT code and BoltzTraP2 26.3.1", "known_error": "In our tests on 28 metals, its plasma frequencies missed the measured ones by 13% in the median and were mostly too high, most of all in the magnets Fe and FeSn, at 1.7 and 2.6 times the measured."}, "notes": ["BoltzTraP2 interpolated the bands from 632 irreducible k-points. The sums over the Fermi surface are at 300 K, without spin–orbit coupling. The plasma frequency is Drude's, unscreened. All electrons are taken to have one mean free path λ, which isn't calculated. Correlations that make electrons heavier are left out."], "caution": "The crystal's structure or ground state is in some doubt; see the notes after the results.", "structure": {"cell": {"a": 3.27, "b": 4.593, "c": 9.179}, "sites": [["Sc", "1a", 0, 0, 0], ["Sc", "1c", 0, 0, 0.5], ["Sc", "2r", 0, 0.5, 0.2426], ["Ni", "1f", 0.5, 0.5, 0], ["Pt", "1h", 0.5, 0.5, 0.5], ["Pt", "2s", 0.5, 0, 0.2478]], "relaxed_in": "r²SCAN", "starting_structure": "a calculated one from the Alexandria database"}, "values": {"plasma_frequency_eV": 6.26, "rms_fermi_velocity_1e5_m_per_s": 6.61, "resistivity_times_mean_free_path_1e-16_ohm_m2": 8.67, "lowest_plasma_frequency_eV": 6.08, "highest_plasma_frequency_eV": 6.49, "resistivity_times_mean_free_path_along_best_axis_1e-16_ohm_m2": 8.08, "resistivity_times_mean_free_path_along_worst_axis_1e-16_ohm_m2": 9.11}, "ground_state": {"method": "r²SCAN", "program": "dft", "energy_above_hull_meV_per_atom": 13, "magnetic_order": "none"}, "notes_on_the_results": {"notes": ["The plasma frequency is 6.49 eV along a, 6.18 along b and 6.08 along c, with a root mean square of 6.26. On their own k-mesh, these sums have 0.59 states per eV and atom at the Fermi level.", "The resistivity times λ is 8.08 × 10⁻¹⁶ Ω m² along a, 8.90 along b and 9.11 along c, with a harmonic mean of 8.67.", "The remaining notes are on the crystal's structure and ground state.", "Another structure of this formula, one built by analogy with a form of LiSc₄Pt₃, in space group I4/mmm, lies 10 meV per atom below the crystal."]}, "run_times": {"this_property": ["r²SCAN single point with band energies (8 atoms, 324 k-points, bands at 107 k-points): 20 s on 4 vCPUs (AMD EPYC).", "r²SCAN single point with band energies, 4 runs (8 atoms, 324 k-points): from 9 s (bands at 249 k-points) to 16 s (bands at 320 k-points) on 16 vCPUs (AMD EPYC), summing to 51 s.", "BoltzTraP2, band interpolation and Boltzmann transport, 3 runs (8 atoms, 7 bands): from 14 s (249 irreducible k-points) to 17 s (107 irreducible k-points) on 4 vCPUs (AMD EPYC), summing to 45 s.", "Together these used 18 vCPU-minutes."]}}